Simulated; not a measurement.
{"formula": "Zr2TiAu", "space_group": "Ama2", "property": "Bader charges", "method": {"name": "r²SCAN, with Bader's analysis of the density", "program": "our DFT code", "known_error": "In our tests on over 100 crystals, our DFT code's and VASP's mean charges of an element differed by 0.01 e in the median, and by about 0.3 e at most, in perchlorates, where our DFT code's match a calculation with all the electrons."}, "notes": ["A Bader charge is not an oxidation state: in a salt it's usually smaller, and in an alloy it also counts how the atoms share the space.", "Our own script averages the atoms' charges, and gives any maximum of the density on a bond between two like atoms of a non-metal or metalloid to those atoms.", "Electrons between the atoms, as in an electride, count as an atom's unless the density has a maximum there.", "The values leave out spin–orbit coupling.", "The remaining notes are on the crystal's structure and ground state.", "r²SCAN can give a metal moments that are too large, or that the real one lacks, and can choose the wrong order."], "structure": {"cell": {"a": 5.393, "b": 7.634, "c": 7.588}, "sites": [["Zr", "4a", 0, 0, 0], ["Zr", "4b", 0.25, 0.1254, 0.3874], ["Ti", "4b", 0.25, 0.3771, 0.1354], ["Au", "4b", 0.25, 0.2519, 0.7573]], "relaxed_in": "r²SCAN", "starting_structure": "a calculated one from the Open Quantum Materials Database"}, "values": {"mean_charges_e": {"Zr": 0.8, "Ti": 0.8, "Au": -2.4}, "mean_basin_volumes_Å3": {"Zr": 17.5, "Ti": 13.9, "Au": 29.2}}, "ground_state": {"method": "r²SCAN", "program": "our DFT code", "energy_above_hull_meV_per_atom": 28, "magnetic_order": "antiferromagnetic"}, "run_times": {"this_property": ["Our DFT code, r²SCAN single point with Bader charges (16 atoms, 300 k-points, spin-polarised): 91 s on 16 vCPUs (AMD EPYC)."]}}